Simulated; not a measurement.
{"step": "AlI3* → AlI2* + I*", "covered_by": "(Cp)*, 7 in the cell, or 3.8 a nm²", "abbreviations": {"Cp": "cyclopentadienyl, C5H5"}, "face": "θ-CuAl₂(001)", "about": "Part of a network of reactions for the thermal atomic layer deposition of CuAl2 on itself. The slab was cut from the crystal at rev-vdW-DF2's lattice (a = 6.044, c = 4.870 Å), and is 7.1 Å thick, with its lowest 55% of atoms held and Al outermost. In rev-vdW-DF2 it had the lowest surface energy of 29 endings of 9 low-index faces that aren't polar, each in its smallest cell, at chemical potentials midway between those of the film's equilibria with its two neighbouring solids. In rev-vdW-DF2's tests of this slab with Cl, CO and an adatom, a finer k-mesh than the energies' moved an energy of adsorption by up to 0.07 eV (5.8%), a wider cell (where the site was the same) by 0.02 eV (1.8%), and more held layers by 0.10 eV (8.0%), where the percentages are of those energies' mean size. The film is taken to be this form of the crystal, though it may grow in another, or be amorphous.", "method": "Plane-wave PAW DFT in our DFT code. rev-vdW-DF2 made the structures and vibrations, from starts that learned potentials proposed, and r²SCAN+rVV10, optB88-vdW and RPBE are single points on those structures. optB88-vdW is close kin to rev-vdW-DF2, so their agreement shows little. RPBE has no dispersion, so it binds large fragments too weakly, to the slab and to each other. A star marks what is adsorbed. Energies are electronic, with no zero-point energy unless they say so. PET-MAD ran with D3 dispersion. The slab is Al80Cu30, with its lowest 60 atoms held, in a cell of 1.83 nm² by 27.5 Å, with a dipole correction. Its k-mesh is 2×2 shifted for structures and 3×3 for energies, which are extrapolated from a Gaussian smearing of 0.2 eV. Each energy had a search for lower electronic states. rev-vdW-DF2's also tested for a magnet, and the other methods have spin only where it found one. In a bond or a structure the slab's atoms are marked (s) and the layer's (l), and z is from the slab's highest atom under the layer alone. Atoms count as bonded within 1.22 times the sum of their covalent radii plus 0.1 Å, and hollows of different stacking aren't told apart. Wavenumbers are with the slab held still, so by the reduced mass the stretch of a bond to one of its atoms is too low, by up to about half where that atom is much the lighter. The layer is held still too, so the stretch of a heavy atom's bond to one of its light atoms can be several times too low. The layer's copies are spectators, and whatever the equation names is added to them. Every structure has that same count, which stay whole on the slab but are arranged anew, and its energy is taken against the layer alone, as its own search arranged it, which needn't be the lowest way. What is added can squeeze the spectators into the rest of a small cell, which can cost more than on a wide face at this coverage. Only a metal atom that is added, bare or in a complex, may bond to spectators, and not if one of its ligands is their like. Any other bond to one counts as another species, and so as another step. Whether such a layer would form, or last at a process's temperature, isn't tested here. Each reactant and product is at its lowest found, in a cell of its own with the whole layer. But AlI3* was sought by landing the free molecule, so a lower form may lie behind a barrier. A path may pass through such a form, and the values still count from the given one.", "the_layer_alone_in_rev-vdW-DF2": {"copies_by_their_bonds": {"C to 1 Al (×3)": 3, "C to 1 Al (×2)": 2, "C to 1 Al": 2}, "it_rebuilds_the_face": "It moves atoms of the slab by up to about 0.9 Å."}, "search": "The learned potential PET-MAD began 18 scans and 40 guesses with the bonds half made, tried tops in 64 further arrangements of the spectators, and refined the lowest. DFT tried 4 of its lowest paths, and a lower one may exist. Moves between sites, of the spectators too, are taken to be faster than the step.", "known_errors": ["Against 15 barriers of small molecules on Ru, Rh, Ir and NiAl, derived from measurements (three are those of functionals that match molecular beams, one of them RPBE), the mean absolute error was 0.41 eV (46% of the mean size) in rev-vdW-DF2, 0.50 (55%) in r²SCAN+rVV10, 0.35 (39%) in optB88-vdW and 0.16 (18%) in RPBE. On average rev-vdW-DF2 put the 7 from the gas 0.56 eV (77%) too low, the 5 splittings on the surface 0.29 eV (31%) too low and the 3 recombinations 0.28 eV (22%) too high. In rev-vdW-DF2, 29 differences between them of over 0.2 eV (0.87 on average) were 58% off, and 86% had the right sign. So rev-vdW-DF2 missed our pass mark (0.2 eV and 25%, with differences under 50% off and 85% right in sign). RPBE met it. Trends between faces are barely tested. No measured case had a halogen, a precursor or a large ligand, or was on Mo or a silicide.", "In all 26 whole reactions that were checked against tabulated enthalpies (of metal halides, carbonyls and RuO₄), all four methods put the way from the gaseous precursor to the film too far uphill, by a mean 1.6 to 1.9 eV a molecule (47% to 57% of the mean size). Their spread doesn't show this error, and how it's shared among the steps is unknown.", "That check is of clean faces. Among spectators only two values were checked, water's binding among O on Ru and CO's barrier to burning among O on Rh (with 0.44 of a layer, against the measured 0.5), and the mean absolute error was 0.18 eV (20% of the mean size) in rev-vdW-DF2, 0.33 (37%) in r²SCAN+rVV10, 0.18 (21%) in optB88-vdW and 0.27 (30%) in RPBE. These are too few for a pass.", "A lower arrangement may exist. A fragment that is no step's reactant has seldom had such a start.", "Of 161 random states and tops on covered faces, a search twice as long from another seed found one lower by over 0.1 eV for 29 (18%), by 1.12 eV at most, and only a higher one for 25. It found one for 1 of the 2 that had none.", "In 14 random cases with no spin in the narrower cells, VASP's r²SCAN+rVV10 gave the saddles' heights over their two ends within 0.008 eV of this program's on average (1.0% of their mean size), and 0.04 eV at worst."], "outcome": "On the lowest proposed path DFT found no saddle, and its products relaxed straight back to the reactants. The path may rise further, so the barrier is a lower bound for it. The top is no stationary point: DFT relaxed it with its reacting coordinates held where PET-MAD's path was highest, and with springs on any other bond within the adsorbate that was about to part.", "top_above_the_reactants_eV": {"covered": {"rev-vdW-DF2": 1.7, "r²SCAN+rVV10": 1.96, "optB88-vdW": 1.75, "RPBE": 2.26, "range": "0.56 eV, 29% of their mean size (0.26 eV without RPBE)"}, "clean": {"rev-vdW-DF2": 0.1, "r²SCAN+rVV10": 0.19, "optB88-vdW": 0.13, "RPBE": 0.25}}, "top_above_the_free_molecule_eV": {"covered": {"rev-vdW-DF2": 0.31, "r²SCAN+rVV10": 0.4, "optB88-vdW": 0.19, "RPBE": 2.05, "range": "1.86 eV, 252% of their mean size (0.21 eV without RPBE)", "signs": "agree"}, "clean": {"rev-vdW-DF2": -2.08, "r²SCAN+rVV10": -1.95, "optB88-vdW": -2.14, "RPBE": -1.04}}, "rates": {"about": "By transition-state theory, at kT/h over the highest in free energy of the top and the two sides, with no tunnelling, diffusion or count of equivalent paths. Where two fragments meet, a constant is per site, and is to be multiplied by both coverages. The adsorbate's atoms vibrate harmonically on a rigid slab, with imaginary modes and those under 50 cm⁻¹ raised to that, which understates the entropy of what is loosely bound. They leave out the layer's own vibrations and the entropy of its arrangements. The products apart have no energy here, so no rise to them is counted.", "°C": [200, 300, 400], "forward": {"rev-vdW-DF2_zero_point_change_to_the_top_eV": 0.0, "rev-vdW-DF2_prefactor_over_the_top_at_300_°C_per_s": "1.2e+12", "log10_rate_constant_per_s": {"rev-vdW-DF2": [-6.0, -2.9, -0.7], "r²SCAN+rVV10": [-8.7, -5.1, -2.5], "optB88-vdW": [-6.5, -3.3, -1.0], "RPBE": [-12.0, -7.8, -4.8], "range": [6.0, 4.9, 4.1], "range_without_RPBE": [2.7, 2.2, 1.8]}}, "from_the_gas": {"about": "Of an ideal gas that is trapped at every collision, and then either leaves or takes this step, on 15 sites a nm². It assumes a free way to where the path begins, which may be a ready hole in the layer, so the real chance may be orders of magnitude lower.", "collisions_per_site_and_s_at_10_Pa": [4000.0, 3600.0, 3400.0], "log10_chance_per_collision_if_the_way_in_is_free": {"rev-vdW-DF2": [-9.3, -8.5, -7.9], "r²SCAN+rVV10": [-10.2, -9.3, -8.6], "optB88-vdW": [-8.0, -7.5, -7.1], "RPBE": [-27.9, -23.9, -21.0], "range": [19.9, 16.4, 13.9], "range_without_RPBE": [2.2, 1.8, 1.5]}}}, "in_rev-vdW-DF2": {"apart": {"AlI3*": "it lies clear of the slab; Al to a spectator's C"}, "along_the_path": {"before": {"eV_against_the_top_on_the_structures_mesh": -1.51, "parting_Al1–I3_Å": 2.55, "bonded": "it lies clear of the slab; Al to a spectator's C"}, "top": {"eV_against_the_top_on_the_structures_mesh": 0.0, "parting_Al1–I3_Å": 3.94, "bonded": "I to 1 Al; Al to a spectator's C"}}, "at_the_top": {"bonds_to_the_slab_Å": {"I3–Al(s)": [2.79]}, "own_bonds_Å": {"Al1–I2": 2.49, "Al1–I4": 2.49}, "bader_charge_e": 0.07, "bader_charges_e": {"Al1": 2.04, "I2": -0.68, "I3": -0.6, "I4": -0.69}, "work_function_eV": {"the_layer_alone": 4.17, "with_it": 4.41}, "wavenumbers_cm-1": "3 16 21 43 47 64 87 95 116 143 401 410", "to_the_nearest_spectators_Å": ["Al1–C(l) 2.00", "I3–H(l) 2.48", "I3–H(l) 2.64"], "structure_Å": "Al1 0.00 0.00 4.22; I2 2.34 0.11 5.05; I3 0.55 -3.44 2.39; I4 -1.94 -0.13 5.78; Al(s) -0.45 -3.39 -0.22; C(l) -0.35 0.38 2.29; H(l) 2.94 -2.98 1.89; H(l) -1.58 -1.95 2.81"}}, "notes": ["AlI3* is bound differently on the clean face (Al to 1 Al; I to 1 Al (×2)), so the two faces' values are of unlike states.", "Some of the clean face's values are from a cell of another width.", "The clean face's top is no saddle.", "The two faces' tops are bound in unlike ways, so their difference includes a change of path."], "doubts": ["Some of these results are doubtful; see the notes after them."], "notes_on_the_results": {"doubts": ["AlI3*, with the layer, moves an atom of the slab by about 0.88 Å, so it doesn't simply lie on the face as that was cut.", "In rev-vdW-DF2 1 of 5 starts of AlI3* on the clean face didn't stay as they were. The lowest of those became AlI2* + I*, 0.08 eV above the given state, which may be short-lived."]}, "run_times": ["a search for a fragment's layers with the learned potential PET-MAD (260 atoms): 10,960 s on 16 vCPUs (AMD EPYC).", "anneals by molecular dynamics, and relaxations with a learned potential, and not DFT (180 atoms): 95 s on one shared H100.", "relaxations with a learned potential, and not DFT (180 atoms): 2 s on one shared H100.", "rev-vdW-DF2 relaxation of a slab in our DFT code, 5 runs (180 atoms): 311 to 1,332 s each on 16 vCPUs (AMD EPYC, Intel Xeon).", "rev-vdW-DF2 single point on a slab in our DFT code, with a search for lower electronic states, 3 runs (180 atoms): 63 to 484 s each on 16 vCPUs (AMD EPYC).", "a search for a fragment's poses with the learned potential PET-MAD (114 atoms): 741 s on 16 vCPUs (AMD EPYC).", "a search for a step's saddles with the learned potential PET-MAD, 2 runs (114 to 184 atoms): 907 to 4,119 s each on 16 vCPUs (AMD EPYC, Intel Xeon).", "a search for a fragment's poses among spectators with the learned potential PET-MAD (184 atoms): 1,636 s on 16 vCPUs (AMD EPYC).", "rev-vdW-DF2 search for a saddle and its ends in our DFT code, with the learned potential PET-MAD choosing the steps (184 atoms): 2,816 s on 16 vCPUs (AMD EPYC).", "r²SCAN+rVV10 single point on a slab in our DFT code, with a search for lower electronic states, 2 runs (180 to 184 atoms): 237 to 354 s each on 16 vCPUs (AMD EPYC).", "optB88-vdW single point on a slab in our DFT code, with a search for lower electronic states, 2 runs (180 to 184 atoms): 135 to 165 s each on 16 vCPUs (AMD EPYC, Intel Xeon).", "RPBE single point on a slab in our DFT code, with a search for lower electronic states, 2 runs (180 to 184 atoms): 119 to 194 s each on 16 vCPUs (AMD EPYC, Intel Xeon).", "a run of our DFT code that needed more memory (184 atoms): 451 s on 16 vCPUs (Intel Xeon).", "rev-vdW-DF2 single point on a slab in our DFT code, with a search for lower electronic states (184 atoms): 400 s on 32 vCPUs (Intel Xeon).", "rev-vdW-DF2 force constants of an adsorbate by finite differences in our DFT code (184 atoms): 1,095 s on 16 vCPUs (Intel Xeon)."]}